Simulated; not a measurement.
{"formula": "Sc8CoZn3", "space_group": "P6_3mc", "property": "optical response and colour of a metal", "method": {"name": "r²SCAN", "program": "dft", "known_error": "In our tests on 21 metals, its reflectance near 633 nm missed the measured one by 4 percentage points in the median, but by 19 to 28 in copper, TiN and AuAl₂, and in an earlier test by 38 in VN."}, "notes": ["The spectrum is that of independent particles, without local fields or spin–orbit coupling. The free electrons' damping isn't calculated, but taken as 0.1 eV. The transitions between bands are smeared by 0.1 eV, and their lifetimes, which would smooth peaks and dips, are left out.", "A reflectance is a flat surface's at normal incidence, and the colour is that of its mirror reflection in daylight. They and ε are means over polarisations. The film is free-standing and has that mean ε, and the sunlight is AM1.5G. The sphere is far smaller than the wavelength, and a value for a range is a mean over photon energy.", "The lowest plasmon is taken as the first energy at which ε₁ rises through zero with an ε₂ under 2, or under 5 if that zero is sharp. The strongest peak of energy loss can lie far higher. Over 8 eV ε₁ often grazes zero, so the plasmon can be many eV wide, and another zero could have counted. Its energy hasn't been tested against measurement.", "The remaining notes are on the crystal's structure and ground state.", "r²SCAN puts the magnetic metals Cr, Fe and Co too low in energy beside many of their compounds, so one that has been made can seem unstable, most of all where that element is among its competing phases."], "structure": {"cell": {"a": 9.336, "c": 6.368}, "sites": [["Sc", "2a", 0, 0, 0], ["Sc", "2b", "1/3", "2/3", 0.091], ["Sc", "6c", 0.1736, 0.8264, 0.7776], ["Sc", "6c", 0.4659, 0.5341, 0.4734], ["Co", "2b", "1/3", "2/3", 0.7042], ["Zn", "6c", 0.1647, 0.8353, 0.2278]], "relaxed_in": "r²SCAN", "starting_structure": "a guess, made by putting other elements into another crystal's structure, and relaxing or resizing it with learned potentials"}, "values": {"unscreened_plasma_energy_of_free_electrons_eV": 1.3, "polarisation_of_plasmon_and_onset": "none, as they are those of the mean ε", "lowest_plasmon_eV": 13.36, "interband_onset_eV": null, "reflectance_percent": {"450 nm": 51, "550 nm": 49, "633 nm": 53, "650 nm": 53}, "permittivity_at_633_nm": {"ε1": -1.2, "ε2": 18}, "interband_ε2": {"0.5 eV": 37, "0.75 eV": 30, "1 eV": 32, "1.25 eV": 27, "1.5 eV": 28, "2 eV": 17, "3 eV": 13, "5 eV": 4.8}, "plasmonic_quality_−ε1/ε2_at_633_nm": 0.07, "colour_CIELAB": {"L*": 76, "a*": 3, "b*": -1, "C*": 3}, "sunlight_absorbed_by_an_opaque_piece_percent": 46, "daylight_through_a_10_nm_film_percent": 27, "width_of_hyperbolic_range_eV": 0.0, "absorption_of_a_small_sphere_in_water_um2_per_um3": {"400 to 700 nm": 17, "700 to 1350 nm": 5.1}, "mean_interband_ε2_from_800_to_2500_nm": 30}, "ground_state": {"method": "r²SCAN", "program": "dft", "energy_above_hull_meV_per_atom": 9, "magnetic_order": "none"}, "notes_on_the_results": {"notes": ["The free electrons' plasma energy is 1.30 eV (1.3 across c and 1.4 along c). The mean ε₁ first rises through zero at 0.58 eV, but with an ε₂ of 32 that is too damped to count as a plasmon. The lowest zero that is sharp, or has little loss, is the plasmon at 13.36 eV. By axis, the lowest plasmons are: none under 8 eV (a zero at 0.61 eV is too damped) across c and 5.36 eV (a zero at 0.48 eV is too damped) along c.", "Up to 8 eV, the mean ε₂ of the transitions between bands has a local peak of 6.8 at 6.0 eV. It is already over 1 at 0.3 eV, the lowest energy that is looked at, so no onset is given. A clear window, in which it stays under 1 just above the plasmon, is looked for only where the plasmon lies under 5 eV.", "At 633 nm, by axis, ε is 1.4 + 16i across c and −6.4 + 20i along c. Depending on the polarisation, it reflects 49% across c and 61% along c, a contrast of 11 points by the unrounded values.", "The absorption of a small sphere of it in water has no strong, clear peak between 0.5 and 5 eV, but rises to 95 μm² per μm³ by 5 eV. The sphere's plasmon needs ε₁ near −3.5 and a small ε₂.", "From 1.85 eV to 2.21 eV, ε₁ is negative for one polarisation and positive for another, and that is the widest of several such stretches. But to count as hyperbolic it has to be larger in size than ε₂ in both, and no such range is 0.05 eV wide. Within that stretch it comes nearest at 2.12 eV, where ε is 2.6 + 17i across c and −2.9 + 13i along c."]}, "run_times": {"this_property": ["r²SCAN single point with independent-particle optics (24 atoms, 175 k-points, 370 bands, k·p interpolation between the k-points): 99 s on 16 vCPUs (AMD EPYC)."]}}